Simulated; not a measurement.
{"formula": "C11H8N2", "space_group": "P-1", "property": "Bader charges", "method": {"name": "r²SCAN+rVV10, with Bader's analysis of the density", "program": "our DFT code", "known_error": "In our tests on over 100 crystals, our DFT code's and VASP's mean charges of an element differed by 0.01 e in the median, and by about 0.3 e at most, in perchlorates, where our DFT code's match a calculation with all the electrons."}, "notes": ["Sites are numbered by element in the order of the structure's list, and are given only where an element's atoms differ by 0.05 e or more.", "A Bader charge is not an oxidation state: in a salt it's usually smaller, and in an alloy it also counts how the atoms share the space.", "Our own script averages the atoms' charges, and gives any maximum of the density on a bond between two like atoms of a non-metal or metalloid to those atoms.", "The remaining notes are on the crystal's structure and ground state.", "In a crystal of molecules, the gap in r²SCAN+rVV10 was typically 35 to 45% narrower than by G₀W₀ in our tests."], "structure": {"cell": {"a": 6.893, "b": 7.163, "c": 9.184, "alpha": 104.69, "beta": 96.84, "gamma": 105.56}, "sites": [["C", "2i", 0.0073, 0.0762, 0.2778], ["C", "2i", 0.0141, 0.6082, 0.3319], ["C", "2i", 0.0666, 0.7434, 0.4853], ["C", "2i", 0.0754, 0.2118, 0.424], ["C", "2i", 0.1745, 0.4974, 0.7616], ["C", "2i", 0.1862, 0.6208, 0.9121], ["C", "2i", 0.2027, 0.0192, 0.7841], ["C", "2i", 0.2749, 0.1637, 0.9429], ["C", "2i", 0.2779, 0.8379, 0.5485], ["C", "2i", 0.3444, 0.9734, 0.6947], ["C", "2i", 0.3683, 0.496, 0.7246], ["H", "2i", 0.1181, 0.0412, 0.2097], ["H", "2i", 0.1439, 0.5869, 0.2811], ["H", "2i", 0.1496, 0.208, 0.9884], ["H", "2i", 0.2389, 0.2837, 0.4664], ["H", "2i", 0.3419, 0.0936, 1.0204], ["H", "2i", 0.3881, 0.8012, 0.4801], ["H", "2i", 0.3959, 0.2995, 0.9454], ["H", "2i", 0.5076, 0.0461, 0.7417], ["N", "2i", 0.2002, 0.721, 0.036], ["N", "2i", 0.4695, 0.501, 0.2983]], "relaxed_in": "r²SCAN+rVV10", "starting_structure": "a measured one from the Crystallography Open Database"}, "values": {"mean_charges_e": {"C": 0.18, "H": 0.07, "N": -1.27}, "charges_of_unlike_sites_e": {"C1": -0.02, "C2": 0.03, "C3": 0.02, "C4": -0.04, "C5": 0.2, "C6": 0.95, "C7": -0.02, "C8": -0.02, "C9": -0.05, "C10": -0.04, "C11": 0.94, "H1": 0.08, "H2": 0.14, "H3": 0.05, "H4": 0.08, "H5": 0.05, "H6": 0.08, "H7": 0.03, "H8": 0.08}, "mean_basin_volumes_Å3": {"C": 10.1, "H": 6.4, "N": 21.8}}, "ground_state": {"method": "r²SCAN+rVV10", "program": "our DFT code", "energy_above_hull_meV_per_atom": 270, "magnetic_order": "none"}, "notes_on_the_results": {"notes": ["The remaining notes are on the crystal's structure and ground state.", "Its volume ends 9% smaller than in the measured structure from which it began. The calculation leaves out thermal and zero-point expansion."]}, "run_times": {"this_property": ["Our DFT code, r²SCAN+rVV10 single point with Bader charges (42 atoms, 112 k-points): 25 s on 16 vCPUs (AMD EPYC)."]}}